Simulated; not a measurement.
{"title": "First ligand exchange, on α-cristobalite SiO₂(101) with 4.9 single silanols per nm²: Ta(OEt)₅ monomer binds at O–H and loses OEt as EtOH", "sort": "first ligand exchange", "process": "Steps of this sort occur in a precursor's half-cycle of atomic layer deposition. These molecules and this surface are one of many combinations that were calculated for comparison, and need not be a working process.", "equation": "O–H* + Ta(OEt)₅ → O–Ta(OEt)₄* + EtOH", "notation": "A star marks what is bound to the surface. OEt is ethoxo. Ta(OEt)₅ arrives as a monomer. Such compounds can form dimers or chains, and the energies leave out what it takes to part those.", "surface": "α-cristobalite SiO₂(101) with 4.9 single silanols per nm²", "molecules": ["Ta(OEt)₅, pentaethoxotantalum", "EtOH, ethanol"], "series": [{"series": "on several surfaces: Ta(OEt)₅ monomer binds at X–H and loses OEt as EtOH", "what_changes": "the surface", "here": "α-cristobalite SiO₂(101) with 4.9 single silanols per nm²"}, {"series": "on α-cristobalite SiO₂(101) with 4.9 single silanols per nm²: M(OEt)₅ binds at O–H and loses OEt as EtOH", "what_changes": "the central atom M", "here": "Ta (monomer)"}, {"series": "on α-cristobalite SiO₂(101) with 4.9 single silanols per nm²: TaL₅ binds at O–H and loses L as HL", "what_changes": "the ligand L", "here": "OEt (monomer)"}], "method": {"slab": "The slab was cut from the bulk crystal, with two sheets of tetrahedra. Its lowest layers are held at the bulk's places, and their cut bonds are capped with H. Its top was annealed with the learned potential PET-MAD-S 1.6, and r²SCAN+rVV10 then chose among several forms. The cell has r²SCAN+rVV10's own lattice constants. For this record DFT relaxed all but the 40 held atoms of the slab's 112 (Si₃₂H₁₆O₆₄), in a periodic cell of 12.86 by 12.86 Å at 99° (1.63 nm²) that is 27.5 Å high. Any DFT that went into making the slab beforehand, as for its lattice constants, was done in our DFT code, another plane-wave PAW code.", "dft": "Plane-wave PAW DFT in VASP 6.6.1, with a cutoff of 500 eV, the Γ point alone, Gaussian smearing of 0.01 eV and a dipole correction. Each gas is one molecule in a box, at the same cutoff. The PAW datasets are VASP's C_GW_new, H_GW, O_GW_new, Si and Ta_sv_GW, whose projectors are applied in real space on slabs. Structures were converged on r²SCAN+rVV10's own forces, to 0.03 eV/Å unless a doubt says otherwise, by our optimiser, in which a learned potential only chooses the next point. Each energy is then a single point from a fresh start, with its total moment held at a whole number. Where a closed shell on a slab had orbitals that polarise easily, or a narrow gap, a start with opposed moments was tried too, and a triplet if that won, if the gap was narrow or, in r²SCAN+rVV10, if one atom had filled and empty levels close together. A molecule with a small gap was tried at other total moments. Other methods began from r²SCAN+rVV10's moments, and on a slab kept an open shell's total. The lowest state is given, and that search can miss a lower one. The values in HSE06-D3(BJ), rev-vdW-DF2 and RPBE are such single points on r²SCAN+rVV10's structures, and not those methods' own minima or saddles. RPBE has no dispersion term, so can put a state that dispersion binds, as it does a large adsorbed molecule, far too high. Short launches in RPBE start each run, seed its spins, and print the charges of r²SCAN+rVV10's orbitals, which they then hold still. Their energies and forces, of which VASP can warn, aren't used.", "search": "Paths were searched with the potential PET-MAD (PET-MAD-S 1.6, learned from r²SCAN without spin), with D3(BJ) added. From 16 choices of reacting atoms it relaxed 256 poses with the bonds half made, tried to climb from 33 of them to saddles, and drove the bonds from 20 other starts, and found 41 paths, repeats included. The choices were of these sorts: at an OH bonded to one Si, with that group's own hydrogen; at an OH bonded to one Si, with the proton of a neighbour, an OH bonded to one Si; at an OH bonded to one Si, with that group's own hydrogen, from a start that also touches an OH bonded to one Si. A second learned potential made 192 further searches for saddles and relaxed 200 poses of the adsorbed gas. 10 of the lowest paths were then tried in DFT. The record gives one that runs downhill from the gas if there is one, and otherwise the lowest, preferring those without side reactions. Each saddle has a negative curvature in DFT, and was followed down on both sides. A lower path, or another reaction altogether, may exist. Any barrier between the gas and the path's start wasn't searched for in DFT.", "clusters": "A value “on a cluster” is the slab's in HSE06-D3(BJ), plus the named method's less HSE06-D3(BJ)'s on C10H33O7Si2Ta, which is cut from each structure around the reacting atoms, with H on its 6 cut bonds. A gas is its own cluster. Those runs are PySCF's, all-electron and scalar-relativistic (X2C), with density fitting and no counterpoise correction. The functionals are in x2c-TZVPPall with added diffuse functions, and the VV10 and rVV10 terms are evaluated on densities that were converged without them. Whatever the cluster leaves out, such as most of a molecule's binding by dispersion, stays the hybrid's. As a test of the cut, the change from r²SCAN+rVV10 to HSE06-D3(BJ) in the reaction energy differs by 0.13 eV between cluster and slab, or 14% of that value. In six other cases, ωB97M-V's values on a cluster lay a mean 0.07 eV (6%) from its values on the whole slab in our DFT code, mostly binding more, and 0.19 eV (25%) for one adsorption.", "zero_point_terms": "They are harmonic, from the vibrations of 15 atoms at and around the reacting bonds, with all the others held. Each is for r²SCAN+rVV10's own states, and needn't suit a method whose value is between others. None is given for a value whose free molecule isn't wholly among those atoms. DFT's are from central differences of 0.03 Å, which soften the turning of an X–H, so that a free H₂'s or HF's reads up to about 200i cm⁻¹. "}, "known_errors": ["This sort of step missed our check against measurements. Against 4 measured apparent activation energies, of silanes with silica's OH and of water with Al–CH₃, with zero-point terms added, r²SCAN+rVV10 was off by 0.27 eV on average (31% of their mean size), and too low in 2. On the same structures the error was 0.26 eV (30%) in HSE06-D3(BJ), 0.28 eV (33%) in rev-vdW-DF2, 0.48 eV (56%) in RPBE. Of 5 differences over 0.3 eV between those cases, r²SCAN+rVV10 had the right sign in 3, and was off by 0.45 eV (55%) on average. One reference was measured in supercritical CO₂, and one is our slope through two measured rates. No barrier of a metal precursor, or on a nitride, was checked. As a rough test of energies, one molecule's ligand exchanges in r²SCAN+rVV10 released this share of a whole cycle's measured heat, which includes the film's condensation: 72% for Al₂O₃. These checks, and any counts of repeated searches, are from calculations in our DFT code, another code. On our DFT code's structures for 81 cases, VASP's barriers and energies differed from that code's by a mean 0.016 eV in r²SCAN+rVV10 (1.4% of their mean size), by 0.009 eV or less in HSE06-D3(BJ) and RPBE (under 1%), and by 0.031 eV in rev-vdW-DF2 (3%). In the 38 quickest of 64 cases that were repeated whole, r²SCAN+rVV10's values differed by a median 0.013 eV (1%). But three of those searches ended with another path or site, and had values up to fourfold, or 1.5 eV, apart.", "In 97 random steps of this kind, searched with one potential, a second search with twice the tries found a path more than 0.1 eV lower, or one with no barrier, in 16, where barriers averaged 0.9 eV. Three slower ones hadn't ended, and neither search can find a mechanism that wasn't among its routes.", "In our DFT code, a finer k-mesh moved barriers and reaction energies by under 0.01 eV on average (under 1%), and by 0.17 eV at most.", "Energies are electronic ones, extrapolated to no smearing, with no zero-point, thermal or entropy terms and no spin–orbit coupling. They hold for this slab and coverage, and the slab's size wasn't varied for this case."], "doubts": ["Some of these results are doubtful; see the notes after them."], "reacting_bonds": {"site_and_mechanism": "at an OH bonded to one Si, with the proton of a neighbour, an OH bonded to one Si", "bonds_to_form": ["H101–O124", "Ta113–O105"], "bonds_to_break": ["O97–H101"], "pairs_that_the_search_drew_together": ["H109–O97"], "bonds_free_to_break_or_stay": ["Ta113–O124", "O105–H109"]}, "outcome": "One saddle was found on the path. The path's largest rise is from the path's end to the products apart.", "values": [{"quantity": "barrier", "definition": "The energy of the saddle less that of the path's start.", "eV": {"r²SCAN+rVV10": 0.01, "HSE06-D3(BJ)": 0.02, "rev-vdW-DF2": 0.0, "RPBE": 0.07, "ωB97M-V on a cluster": 0.06}, "agreement": "The slab's 3 methods with dispersion span 0.02 eV.", "zero_point_term_to_add_eV": {"r²SCAN+rVV10": -0.06}}, {"quantity": "saddle's energy from the gas", "definition": "The energy of the saddle less that of the reactants apart. It's negative where the saddle lies below the gas's level.", "eV": {"r²SCAN+rVV10": -1.66, "HSE06-D3(BJ)": -1.62, "rev-vdW-DF2": -1.51, "RPBE": 0.49, "ωB97M-V on a cluster": -1.63}, "agreement": "The slab's 3 methods with dispersion agree on the sign, and span 0.15 eV, or 9% of r²SCAN+rVV10's value. RPBE, without dispersion, has the opposite sign to r²SCAN+rVV10."}, {"quantity": "reverse barrier", "definition": "The energy of the saddle less that of the path's end.", "eV": {"r²SCAN+rVV10": 0.43, "HSE06-D3(BJ)": 0.47, "rev-vdW-DF2": 0.38, "RPBE": 0.56, "ωB97M-V on a cluster": 0.56}, "agreement": "The slab's 3 methods with dispersion span 0.09 eV, or 21% of r²SCAN+rVV10's value.", "zero_point_term_to_add_eV": {"r²SCAN+rVV10": -0.13}}, {"quantity": "largest rise", "definition": "Each method's own largest rise from one state to a later one, between the reactants and the products, among the states that it calculated. In r²SCAN+rVV10 it's from the path's end to the products apart.", "eV": {"r²SCAN+rVV10": 1.17, "HSE06-D3(BJ)": 1.01, "rev-vdW-DF2": 1.08, "RPBE": 0.49, "ωB97M-V on a cluster": 1.14}, "agreement": "The slab's 3 methods with dispersion span 0.16 eV, or 14% of r²SCAN+rVV10's value."}, {"quantity": "adsorption energy", "definition": "The energy of the path's start less that of the reactants apart. It's negative where the gas binds, before it reacts. Only places near the reacting sites were searched.", "eV": {"r²SCAN+rVV10": -1.67, "HSE06-D3(BJ)": -1.64, "rev-vdW-DF2": -1.51, "RPBE": 0.42, "ωB97M-V on a cluster": -1.69}, "agreement": "The slab's 3 methods with dispersion agree on the sign, and span 0.16 eV, or 10% of r²SCAN+rVV10's value. RPBE, without dispersion, has the opposite sign to r²SCAN+rVV10."}, {"quantity": "reaction energy", "definition": "The energy of the products apart less that of the reactants apart. It's negative where the step releases energy. The surface after was relaxed from this path's end, and may not be in its lowest form.", "eV": {"r²SCAN+rVV10": -0.92, "HSE06-D3(BJ)": -1.08, "rev-vdW-DF2": -0.82, "RPBE": 0.05, "ωB97M-V on a cluster": -1.05}, "agreement": "The slab's 3 methods with dispersion agree on the sign, and span 0.26 eV, or 28% of r²SCAN+rVV10's value. RPBE, without dispersion, has the opposite sign to r²SCAN+rVV10."}, {"quantity": "reaction energy to the lowest product found", "definition": "The same equation's energy, to the lowest product of a separate search over sites and conformers, which a learned potential proposed and DFT relaxed. No path to that product was calculated. This case's series take this value. Its route or site, before it relaxed: at an OH bonded to one Si, with that group's own hydrogen, from a start that also touches an OH bonded to one Si. In it O98 is bonded to Si74 and Ta113; O105 is bonded to H109, Si81 and Ta113; Ta113 is bonded to O116, O148, O140, O98, O132 and O105. It's the lower of the two in r²SCAN+rVV10, but in RPBE the product of the plain reaction energy lies lower.", "eV": {"r²SCAN+rVV10": -1.46, "HSE06-D3(BJ)": -1.49, "rev-vdW-DF2": -1.28, "RPBE": 0.1}, "agreement": "The slab's 3 methods with dispersion agree on the sign, and span 0.21 eV, or 14% of r²SCAN+rVV10's value. RPBE, without dispersion, has the opposite sign to r²SCAN+rVV10."}, {"quantity": "reaction energy before anything leaves", "definition": "The energy of the path's end less that of the reactants apart.", "eV": {"r²SCAN+rVV10": -2.09, "HSE06-D3(BJ)": -2.09, "rev-vdW-DF2": -1.89, "RPBE": -0.07, "ωB97M-V on a cluster": -2.19}, "agreement": "The slab's 3 methods with dispersion agree on the sign, and span 0.20 eV, or 10% of r²SCAN+rVV10's value. RPBE, without dispersion, has the same sign as r²SCAN+rVV10."}, {"quantity": "desorption energy of what leaves", "definition": "The energy of the products apart less that of the path's end. It includes the surface's relaxation afterwards, and no barrier to it was searched for.", "eV": {"r²SCAN+rVV10": 1.17, "HSE06-D3(BJ)": 1.01, "rev-vdW-DF2": 1.08, "RPBE": 0.12, "ωB97M-V on a cluster": 1.14}, "agreement": "The slab's 3 methods with dispersion agree on the sign, and span 0.16 eV, or 14% of r²SCAN+rVV10's value. RPBE, without dispersion, has the same sign as r²SCAN+rVV10."}], "rate_constants": {"about": "log₁₀ of rates in s⁻¹ over one saddle at one site, by harmonic transition-state theory. Each takes its method's energies, and r²SCAN+rVV10's quantum vibrations of the atoms that the zero-point terms cover, with those under 50 cm⁻¹ raised to that. The spread is that of the methods with dispersion. It isn't the whole error, since tunnelling, other paths, anharmonic motion and the other atoms' entropy are left out. None is given where a barrier is too low for the theory, or from a molecule that the method binds by under 3kT. They haven't been checked against measurements, and aren't rates of growth or etching.", "tables": [{"of": "Backwards from the path's end over the saddle. The molecule can desorb instead, so this doesn't rank gases by how readily they react.", "rates": [{"celsius": 100, "log10_per_second": {"r²SCAN+rVV10": 8.5, "HSE06-D3(BJ)": 7.8, "rev-vdW-DF2": 9.1, "RPBE": null, "ωB97M-V on a cluster": 6.7}, "spread_in_decades": 2.4}, {"celsius": 200, "log10_per_second": {"r²SCAN+rVV10": 9.3, "HSE06-D3(BJ)": 8.8, "rev-vdW-DF2": 9.8, "RPBE": null, "ωB97M-V on a cluster": 7.9}, "spread_in_decades": 1.9}, {"celsius": 300, "log10_per_second": {"r²SCAN+rVV10": 9.8, "HSE06-D3(BJ)": 9.4, "rev-vdW-DF2": 10.3, "RPBE": null, "ωB97M-V on a cluster": 8.7}, "spread_in_decades": 1.6}, {"celsius": 400, "log10_per_second": {"r²SCAN+rVV10": 10.2, "HSE06-D3(BJ)": 9.9, "rev-vdW-DF2": 10.6, "RPBE": null, "ωB97M-V on a cluster": 9.3}, "spread_in_decades": 1.3}]}]}, "notes": ["HSE06-D3(BJ)'s exact exchange is on VASP's coarser grid (PRECFOCK = Fast). "], "states": {"about": "All of these are r²SCAN+rVV10's, unless a key names another method. An atom's number is its place in the cell, and a bonded neighbour is any atom within about 1.3 times the sum of the covalent radii, which at a saddle can be a mere contact. Energies count from the surface before the step, with any arriving gas far away. An imaginary wavenumber is from DFT's curvature along a direction that the optimiser's model gave, so its size is roughly a lower limit. Stiff vibrations are the harmonic ones above 1300 cm⁻¹, of the atoms around the reacting bonds alone. A slab's gap and edges are those of the whole thin slab at its k-points, surface states and underside included, so they aren't the material's own. Where a molecule has no bound empty level, its LUMO is a state of its box. The dipole is the whole cell's, and is positive where its positive end is on top. Bader's charges are from VASP's smooth valence density, in basins that critic2 found, and in tests lay up to 0.23 e from those of our DFT code (about 6% of Si's, and 10% of H's). ", "in_order": [{"state": "the surface before the step", "is": "a minimum", "lengths_Å": {"O97–H101": 0.97, "H109–O97": 2.54, "O105–H109": 0.96}, "stiff_vibrations_per_cm": [3697, 3773], "bonded_neighbours_Å": {"O97": "H101 0.97, Si73 1.63", "H101": "O97 0.97", "O105": "H109 0.96, Si81 1.63", "H109": "O105 0.96"}, "bader_charges_e": {"O97": -1.53, "H101": 0.72, "O105": -1.49, "H109": 0.69}, "gap_eV": {"r²SCAN+rVV10": 6.71, "HSE06-D3(BJ)": 7.75}, "band_edges_from_the_vacuum_eV": {"r²SCAN+rVV10": {"highest_filled": -8.31, "lowest_empty": -1.6}, "HSE06-D3(BJ)": {"highest_filled": -9.2, "lowest_empty": -1.44}}, "dipole_e_Å": -0.1}, {"state": "the arriving gas", "is": "a molecule of TaC₁₀H₂₅O₅", "lengths_Å": {"Ta113–O124": 1.93}, "stiff_vibrations_per_cm": [1374, 1491, 2963, 3000], "bonded_neighbours_Å": {"Ta113": "O140 1.90, O148 1.91, O116 1.92, O132 1.92, O124 1.93", "O124": "C123 1.40, Ta113 1.93"}, "bader_charges_e": {"Ta113": 2.88, "O124": -1.19}, "homo_lumo_gap_eV": {"r²SCAN+rVV10": 5.36, "HSE06-D3(BJ)": 6.48}}, {"state": "the path's start", "is": "a minimum", "energy_eV": -1.67, "lengths_Å": {"H101–O124": 1.46, "Ta113–O105": 2.3, "O97–H101": 1.04, "H109–O97": 1.71, "Ta113–O124": 2.06, "O105–H109": 1.0}, "stiff_vibrations_per_cm": [1364, 1397, 1496, 2405, 2993, 3050, 3128], "bonded_neighbours_Å": {"O97": "H101 1.04, Si73 1.61", "H101": "O97 1.04", "O105": "H109 1.00, Si81 1.65, Ta113 2.30", "H109": "O105 1.00", "Ta113": "O116 1.88, O132 1.90, O148 1.90, O140 1.97, O124 2.06, O105 2.30", "O124": "C123 1.43, Ta113 2.06"}, "bader_charges_e": {"O97": -1.54, "H101": 0.71, "O105": -1.51, "H109": 0.71, "Ta113": 2.94, "O124": -1.22, "sum over the atoms from the gas": 0.08}, "gap_eV": {"r²SCAN+rVV10": 5.05, "HSE06-D3(BJ)": 6.19}, "dipole_e_Å": 0.37}, {"state": "the saddle", "is": "a saddle", "energy_eV": -1.66, "lengths_Å": {"H101–O124": 1.24, "Ta113–O105": 2.26, "O97–H101": 1.15, "H109–O97": 1.63, "Ta113–O124": 2.1, "O105–H109": 1.01}, "angles_deg": {"O97–H101–O124": 165, "Ta113–O124–H101": 118, "O124–Ta113–O105": 79, "H109–O105–Ta113": 106}, "stiff_vibrations_per_cm": [1378, 1398, 1499, 1612, 2842, 3013, 3069], "bonded_neighbours_Å": {"O97": "H101 1.15, Si73 1.60", "H101": "O97 1.15, O124 1.24", "O105": "H109 1.01, Si81 1.65, Ta113 2.26", "H109": "O105 1.01", "Ta113": "O116 1.88, O148 1.89, O132 1.90, O140 1.96, O124 2.10, O105 2.26"}, "bader_charges_e": {"O97": -1.53, "H101": 0.68, "O105": -1.51, "H109": 0.7, "Ta113": 2.94, "O124": -1.22}, "gap_eV": {"r²SCAN+rVV10": 5.17, "HSE06-D3(BJ)": 6.32}, "dipole_e_Å": 0.51}, {"state": "the path's end", "is": "a minimum", "energy_eV": -2.09, "lengths_Å": {"H101–O124": 0.98, "Ta113–O105": 2.04, "O97–H101": 1.72, "H109–O97": 0.98, "Ta113–O124": 2.27, "O105–H109": 1.99}, "stiff_vibrations_per_cm": [1370, 1489, 1497, 3052, 3109, 3389, 3465], "bonded_neighbours_Å": {"O97": "H109 0.98, Si73 1.64", "H101": "O124 0.98", "O105": "Si81 1.60, Ta113 2.04", "H109": "O97 0.98", "Ta113": "O148 1.89, O132 1.91, O116 1.91, O140 1.96, O105 2.04, O124 2.27"}, "bader_charges_e": {"O97": -1.5, "H101": 0.73, "O105": -1.5, "H109": 0.7, "Ta113": 2.96, "O124": -1.29}, "gap_eV": {"r²SCAN+rVV10": 5.2, "HSE06-D3(BJ)": 6.33}, "dipole_e_Å": 0.45}, {"state": "the surface after the step", "is": "a minimum", "lengths_Å": {"Ta113–O105": 1.99, "H109–O97": 0.97, "O105–H109": 2.46}, "stiff_vibrations_per_cm": [3733], "bonded_neighbours_Å": {"O97": "H109 0.97, Si73 1.63", "O105": "Si81 1.60, Ta113 1.99", "H109": "O97 0.97", "Ta113": "O132 1.90, O140 1.90, O116 1.90, O148 1.91, O105 1.99"}, "bader_charges_e": {"O97": -1.49, "O105": -1.47, "H109": 0.68, "Ta113": 2.89}, "gap_eV": {"r²SCAN+rVV10": 5.14, "HSE06-D3(BJ)": 6.26}, "band_edges_from_the_vacuum_eV": {"r²SCAN+rVV10": {"highest_filled": -6.61, "lowest_empty": -1.47}, "HSE06-D3(BJ)": {"highest_filled": -7.41, "lowest_empty": -1.14}}, "dipole_e_Å": 0.6}, {"state": "the leaving gas", "is": "a molecule of C₂H₆O", "lengths_Å": {"H101–O124": 0.96}, "stiff_vibrations_per_cm": [1428, 1511, 2965, 2997, 3808], "bonded_neighbours_Å": {"H101": "O124 0.96", "O124": "H101 0.96, C123 1.43"}, "bader_charges_e": {"H101": 0.61, "O124": -1.18}, "homo_lumo_gap_eV": {"r²SCAN+rVV10": 6.29, "HSE06-D3(BJ)": 6.94}}]}, "structures": {"about": "Positions in Å of the reacting groups and the atoms that hold them, with the vacuum along +z. The slab is periodic in its plane, so two bonded atoms may be printed a cell apart. The minima and saddles are r²SCAN+rVV10's."}, "notes_on_the_results": {"doubts": ["This path's product lies 0.5 eV above the lowest that was found in r²SCAN+rVV10, so the rise to it is this path's alone, and the step's may be far lower."]}, "run_times": ["search for the step's paths with the learned potential PET-MAD and D3(BJ) (153 atoms): 9,463 s on 16 vCPUs (AMD EPYC).", "first guesses at the step's saddles with the learned potential PET-MAD and D3(BJ) (153 atoms): 787 s on 16 vCPUs (AMD EPYC).", "searches for saddles and their ends with a learned potential, and not DFT, 3 runs (153 atoms): 15 to 389 s each on one shared H100.", "relaxations with a learned potential, and not DFT, 2 runs (144 to 153 atoms): 52 to 71 s each on one shared H100.", "checks of the proposed structures with the learned potential PET-MAD and D3(BJ), 2 runs (153 atoms): 106 to 832 s each on 8 vCPUs (AMD EPYC).", "search for the lowest product with the learned potential PET-MAD and D3(BJ) (153 atoms): 1,045 s on 16 vCPUs (AMD EPYC).", "single points of a molecule or a capped cluster in HSE06-D3(BJ), ωB97M-V, r²SCAN+rVV10, in a triple-zeta basis, in PySCF, 2 runs (9 to 12 atoms): 25 to 51 s each on 8 vCPUs (AMD EPYC, Intel Xeon).", "single points of a molecule or a capped cluster in HSE06-D3(BJ), ωB97M-V, r²SCAN+rVV10, in a triple-zeta basis, in PySCF, 2 runs (41 to 44 atoms): 840 to 854 s each on 16 vCPUs (AMD EPYC, Intel Xeon).", "single points of a molecule or a capped cluster in HSE06-D3(BJ), ωB97M-V, r²SCAN+rVV10, in a triple-zeta basis, in PySCF, 3 runs (53 atoms): 721 to 885 s each on 32 vCPUs (AMD EPYC)."]}